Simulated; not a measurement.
{"formula": "NpGe2F8", "space_group": "C2/m", "property": "electric field gradients and quadrupole couplings", "method": {"name": "r²SCAN+rVV10", "program": "dft", "known_error": "In our tests on 74 crystals, none a known magnet or with a U, 83 quadrupole couplings lay typically 10% from the measured ones, but small ones can be far off, and in four salts with nearly degenerate d orbitals Fe's Mössbauer splittings were mostly 1.6 to 3 times too large."}, "notes": ["The gradients are for atoms at rest. Vzz is the tensor's principal value of largest size. A coupling is the size of eQVzz/h, for the isotope's tabulated quadrupole moment Q (Stone, IAEA, INDC(NDS)-0833, 2021). A site's number counts its element's sites in the structure's order.", "Spin–orbit coupling is left out, which can move the gradients at and beside Np. In our tests it moved some heavy elements' by next to nothing, and Bi's in Bi₂Se₃ by over half.", "The gradients are those of the magnetic state, whose order, uneven filling of the orbitals or slight distortion can give a site a gradient or an asymmetry that the structure's symmetry forbids. Where it makes a site's atoms differ, the largest is given. An NQR line leaves out the hyperfine field of that order, which would split it.", "The remaining notes are on the crystal's structure and ground state.", "A partly filled 5f shell has several states in r²SCAN, and a calculation can end in one that is up to 0.1 eV per atom above the lowest, with another gap and another ranking of the magnetic orders.", "The ground state's moments on neptunium are the spins alone, without the orbital moments that spin–orbit coupling brings. The real moments on neptunium, and their order, may be quite different, or they may vanish.", "r²SCAN puts the filled 5f levels of neptunium too high and the empty ones too low, so the real gap may be much wider than r²SCAN's, as it was by 1.5 to 2 eV in our tests of three dioxides.", "r²SCAN+rVV10 can choose the wrong magnetic order, or give one to a crystal that really has none."], "caution": "The crystal's structure or ground state is in some doubt; see the notes after the results.", "structure": {"cell": {"a": 13.361, "b": 5.021, "c": 4.767, "beta": 98.35}, "sites": [["Np", "2a", 0, 0, 0], ["Ge", "4i", 0.3348, 0, 0.4088], ["F", "4i", 0.1441, 0, 0.8739], ["F", "4i", 0.4207, 0, 0.1396], ["F", "8j", 0.083, 0.2472, 0.3686]], "relaxed_in": "r²SCAN+rVV10", "starting_structure": "a calculated one from the Alexandria database"}, "values": {"sites": {"Np": {"Vzz_1e21_V_per_m2": null}, "Ge": {"Vzz_1e21_V_per_m2": -17.9, "asymmetry": 0.34, "Vzz_axis": "along a", "isotope": "73Ge", "quadrupole_coupling_size_MHz": 84.9, "highest_NQR_line_MHz": 14.0}, "F1": {"Vzz_1e21_V_per_m2": 5.42, "asymmetry": 0.26}, "F2": {"Vzz_1e21_V_per_m2": 10.2, "asymmetry": 0.61}, "F3": {"Vzz_1e21_V_per_m2": 13.2, "asymmetry": 0.23}}}, "ground_state": {"method": "r²SCAN+rVV10", "program": "dft", "energy_above_hull_meV_per_atom": 87, "magnetic_order": "ferromagnetic", "kind_of_order_is_decided_in_this_method": false}, "notes_on_the_results": {"notes": ["In 10²¹ V/m², Vzz comes out as −60.7 (asymmetry 0.40) at Np. That isn't given as a value, since the f shell may be partly filled, and this calculation can't be relied on for which of its orbitals are filled.", "By Löwdin's projections, Ge's p orbital along the axis of Vzz holds 0.63 electrons, and the two across it 0.33 each on average. These counts move charge from anions to cations, so they compare only between sites with like neighbours, and to about 0.03 electron. In our tests such counts followed large changes of a gradient, but not always those of about 10%.", "The remaining notes are on the crystal's structure and ground state.", "The crystal's relaxation moved far from the starting structure.", "The magnetic order is undecided, since the lowest states are too close to rank with confidence.", "The gap depends on the order: in r²SCAN+rVV10 and on the same k-points, another state, with opposed spins and no net moment, has a gap that is 0.07 eV wider."]}, "run_times": {"this_property": ["r²SCAN+rVV10 single point with electric field gradients (11 atoms, 240 k-points, spin-polarised): 54 s on 16 vCPUs (Intel Xeon).", "r²SCAN+rVV10 single point (11 atoms, 240 k-points, spin-polarised): 76 s on 16 vCPUs (Intel Xeon).", "Together these used 35 vCPU-minutes."]}}